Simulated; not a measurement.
{"formula": "CaFe6Ge6", "space_group": "P6/mmm", "property": "optical response and colour of a metal", "method": {"name": "r²SCAN", "program": "dft", "known_error": "In our tests on 21 metals, its reflectance near 633 nm missed the measured one by 4 percentage points in the median, but by 19 to 28 in copper, TiN and AuAl₂, and in an earlier test by 38 in VN."}, "notes": ["The spectrum is that of independent particles, without local fields or spin–orbit coupling. The free electrons' damping isn't calculated, but taken as 0.1 eV. The transitions between bands are smeared by 0.1 eV, and their lifetimes, which would smooth peaks and dips, are left out.", "A reflectance is a flat surface's at normal incidence, and the colour is that of its mirror reflection in daylight. They and ε are means over polarisations. The film is free-standing and has that mean ε, and the sunlight is AM1.5G. The sphere is far smaller than the wavelength, and a value for a range is a mean over photon energy.", "These are the figures of the magnetic order that is given, and can change much with that order. The plasma energy and colour can be far off if the moments are false.", "The lowest plasmon is taken as the first energy at which ε₁ rises through zero with an ε₂ under 2, or under 5 if that zero is sharp. The strongest peak of energy loss can lie far higher. Over 8 eV ε₁ often grazes zero, so the plasmon can be many eV wide, and another zero could have counted. Its energy hasn't been tested against measurement.", "The remaining notes are on the crystal's structure and ground state.", "r²SCAN puts the magnetic metals Cr, Fe and Co too low in energy beside many of their compounds, so one that has been made can seem unstable, most of all where that element is among its competing phases.", "r²SCAN can give a metal moments that are too large, or that the real one lacks, and can choose the wrong order."], "values": {"unscreened_plasma_energy_of_free_electrons_eV": 1.84, "least_unscreened_plasma_energy_over_polarisations_eV": 1.73, "polarisation_of_plasmon_and_onset": "none, as they are those of the mean ε", "lowest_plasmon_eV": 17.96, "interband_onset_eV": null, "reflectance_percent": {"450 nm": 47, "550 nm": 51, "633 nm": 51, "650 nm": 51}, "permittivity_at_633_nm": {"ε1": 5.9, "ε2": 21}, "interband_ε2": {"0.5 eV": 57, "0.75 eV": 48, "1 eV": 35, "1.25 eV": 29, "1.5 eV": 27, "2 eV": 21, "3 eV": 17, "5 eV": 12}, "colour_CIELAB": {"L*": 76, "a*": 0, "b*": 2, "C*": 2}, "sunlight_absorbed_by_an_opaque_piece_percent": 46, "daylight_through_a_10_nm_film_percent": 22, "width_of_hyperbolic_range_eV": 0.0, "absorption_of_a_small_sphere_in_water_um2_per_um3": {"400 to 700 nm": 12, "700 to 1350 nm": 4.5}, "mean_interband_ε2_from_800_to_2500_nm": 38}, "structure": {"cell": {"a": 5.12, "c": 8.164}, "sites": [["Ca", "1a", 0, 0, 0], ["Fe", "6i", 0.5, 0, 0.2507], ["Ge", "2c", "1/3", "2/3", 0], ["Ge", "2d", "1/3", "2/3", 0.5], ["Ge", "2e", 0, 0, 0.3466]], "relaxed_in": "r²SCAN", "starting_structure": "a guess, made by putting other elements into another crystal's structure, and relaxing or resizing it with learned potentials"}, "ground_state": {"method": "r²SCAN", "program": "dft", "energy_above_hull_meV_per_atom": 26, "magnetic_order": "antiferromagnetic"}, "notes_on_the_results": {"notes": ["The free electrons' plasma energy is 1.84 eV (1.9 across c and 1.7 along c). The mean ε₁ first rises through zero at 0.16 eV, but with an ε₂ of 139 that is too damped to count as a plasmon. The lowest zero that is sharp, or has little loss, is the plasmon at 17.96 eV.", "The mean ε₂ of the transitions between bands is already over 1 at 0.3 eV, the lowest energy that is looked at, so no onset is given. A clear window, in which it stays under 1 just above the plasmon, is looked for only where the plasmon lies under 5 eV.", "At 633 nm, depending on the polarisation, it reflects 48% across c and 56% along c, a contrast of 8 points.", "The absorption of a small sphere of it in water has no strong, clear peak between 0.5 and 5 eV, but rises to 45 μm² per μm³ by 5 eV. The sphere's plasmon needs ε₁ near −3.5 and a small ε₂.", "From 3.98 eV to 4.33 eV, ε₁ is negative for one polarisation and positive for another, and that is the widest of several such stretches. But to count as hyperbolic it has to be larger in size than ε₂ in both, and no such range is 0.05 eV wide. Within that stretch it comes nearest at 4.08 eV, where ε is −1.1 + 15i across c and 1.3 + 17i along c."]}, "run_times": {"this_property": ["r²SCAN single point with independent-particle optics (13 atoms, 600 k-points, 189 bands, k·p interpolation between the k-points, spin-polarised): 1.9 min on 16 vCPUs (AMD EPYC)."]}}